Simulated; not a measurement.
{"formula": "Ag3ZrF7", "space_group": "Cm", "property": "band gap", "method": {"name": "HSE06, without phonons or spin–orbit coupling, but for the values that name the coupling", "program": "dft", "known_error": "In our tests on nine compounds of Cu with an early transition metal, HSE06 was usually too wide, by 0.3 eV on average, and in two such oxides of Ag it was within 0.25."}, "notes": ["The change that spin–orbit coupling makes to the gap is from HSE06 made self-consistent with it.", "Coordinates of k are in the reciprocal axes of the conventional cell."], "values": {"band_gap_eV": 3.55, "gap_type": "direct", "valence_top_at": "Γ", "conduction_bottom_at": "Γ", "least_direct_gap_eV": 3.55, "band_gap_with_spin_orbit_eV": 3.45, "gap_type_with_spin_orbit": "indirect", "valence_top_with_spin_orbit_at": "near k = (0.98, 0.02, −0.19)", "least_direct_gap_with_spin_orbit_eV": 3.49}, "structure": {"cell": {"a": 7.73, "b": 7.612, "c": 6.272, "beta": 119.99}, "sites": [["Ag", "2a", 0, 0, 0], ["Ag", "4b", 0.0103, 0.214, 0.6062], ["Zr", "2a", 0.5563, 0, 0.1073], ["F", "2a", 0.3392, 0, 0.2043], ["F", "2a", 0.6304, 0, 0.8292], ["F", "2a", 0.8697, 0, 0.2804], ["F", "4b", 0.1453, 0.2884, 0.338], ["F", "4b", 0.3651, 0.1892, 0.8626]], "relaxed_in": "r²SCAN", "starting_structure": "a calculated one from the Alexandria database"}, "ground_state": {"method": "r²SCAN", "program": "dft", "energy_above_hull_meV_per_atom": 15, "band_gap_eV": 2.11, "magnetic_order": "none"}, "notes_on_the_results": {"notes": ["The valence bands are as high at the zone-boundary point k = (0, 1, 0), to within 0.01 eV."]}, "run_times": {"this_property": ["HSE06 single point with band energies (11 atoms, 60 k-points, bands at 7 k-points): 34 s on 16 vCPUs (AMD EPYC).", "r²SCAN+SOC single point with band energies (11 atoms, 36 k-points, with a search for the band edges over many further k-points): 12 s on 16 vCPUs (AMD EPYC).", "HSE06+SOC single point with band energies (11 atoms, 60 k-points, bands at 2 k-points): 4.8 min on 16 vCPUs (AMD EPYC).", "Together these used 89 vCPU-minutes."]}}